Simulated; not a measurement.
{"formula": "C15H17NO", "space_group": "P2_1", "property": "electric field gradients and quadrupole couplings", "method": {"name": "r²SCAN+rVV10", "program": "dft", "known_error": "In our tests on 74 crystals, 83 quadrupole couplings of various elements lay typically 10% from the measured ones, and within 25% four times in five, though small ones can be far off."}, "notes": ["The gradients are for atoms at rest. Vzz is the tensor's principal value of largest size. A coupling is the size of eQVzz/h, for the isotope's tabulated quadrupole moment Q (Stone, IAEA, INDC(NDS)-0833, 2021). A site's number counts its element's sites in the structure's order.", "Our tests had no ²H, and no ¹⁴N in a molecule. Where water or a CH₃, NH₃ or NH₄ group turns, a measured coupling is an average, and can be far smaller.", "The remaining notes are on the crystal's structure and ground state.", "In a crystal of molecules, the gap in r²SCAN+rVV10 was typically 35 to 45% narrower than by G₀W₀ in our tests."], "caution": "Some of these results are doubtful; see the notes after them.", "structure": {"cell": {"a": 8.413, "b": 5.717, "c": 13.063, "beta": 108.82}, "sites": [["C", "2a", 0.0099, -0.0092, 0.3972], ["C", "2a", 0.0315, 0.9908, 0.2857], ["C", "2a", 0.0894, 0.8008, 0.7834], ["C", "2a", 0.136, 0.3794, 0.0363], ["C", "2a", 0.1529, 0.549, 0.642], ["C", "2a", 0.1563, 0.5637, 0.7586], ["C", "2a", 0.2255, 0.3518, 0.2866], ["C", "2a", 0.2577, 0.457, 0.3877], ["C", "2a", 0.2944, 0.0101, 0.1139], ["C", "2a", 0.301, 0.2785, 0.1127], ["C", "2a", 0.3374, 0.376, 0.227], ["C", "2a", 0.404, 0.5832, 0.4344], ["C", "2a", 0.4365, 0.3493, 0.0642], ["C", "2a", 0.4857, 0.5, 0.2774], ["C", "2a", 0.4811, 0.1016, 0.6212], ["H", "2a", 0.0293, 0.35, 0.0643], ["H", "2a", 0.081, 0.8378, 0.2568], ["H", "2a", 0.0971, 0.9627, 0.4778], ["H", "2a", 0.109, 0.2981, 0.9568], ["H", "2a", 0.1486, 0.5678, 0.0277], ["H", "2a", 0.1644, 0.4379, 0.4284], ["H", "2a", 0.1899, 0.9449, 0.1376], ["H", "2a", 0.2487, 0.4685, 0.8226], ["H", "2a", 0.2497, 0.588, 0.6063], ["H", "2a", 0.2796, 0.9447, 0.0327], ["H", "2a", 0.3649, 0.1972, 0.586], ["H", "2a", 0.4106, 0.9384, 0.1697], ["H", "2a", 0.3992, 0.2854, 0.9811], ["H", "2a", 0.4294, 0.6651, 0.5129], ["H", "2a", 0.422, 0.0205, 0.7637], ["H", "2a", 0.4488, 0.5389, 0.0623], ["H", "2a", 0.4404, 0.7765, 0.8925], ["O", "2a", 0.1486, 0.9917, 0.8139], ["N", "2a", 0.0735, 0.2212, 0.2479]], "relaxed_in": "r²SCAN+rVV10", "starting_structure": "a measured one from the Crystallography Open Database"}, "values": {"sites": {"C1": {"Vzz_1e21_V_per_m2": 2.44, "asymmetry": 0.76}, "C2": {"Vzz_1e21_V_per_m2": 2.82, "asymmetry": 0.35}, "C3": {"Vzz_1e21_V_per_m2": 3.27, "asymmetry": 0.52}, "C4": {"Vzz_1e21_V_per_m2": 0.86, "asymmetry": 0.23}, "C5": {"Vzz_1e21_V_per_m2": 2.59, "asymmetry": 0.87}, "C6": {"Vzz_1e21_V_per_m2": -0.73, "asymmetry": 0.64}, "C7": {"Vzz_1e21_V_per_m2": -2.57, "asymmetry": 0.27}, "C8": {"Vzz_1e21_V_per_m2": 2.66, "asymmetry": 0.29}, "C9": {"Vzz_1e21_V_per_m2": 0.7, "asymmetry": 0.25}, "C10": {"Vzz_1e21_V_per_m2": 0.71, "asymmetry": 0.49}, "C11": {"Vzz_1e21_V_per_m2": 3.07, "asymmetry": 0.19}, "C12": {"Vzz_1e21_V_per_m2": 2.86, "asymmetry": 0.14}, "C13": {"Vzz_1e21_V_per_m2": 0.51, "asymmetry": 0.26}, "C14": {"Vzz_1e21_V_per_m2": 3.01, "asymmetry": 0.12}, "C15": {"Vzz_1e21_V_per_m2": 3.02, "asymmetry": 0.17}, "H1": {"Vzz_1e21_V_per_m2": 2.9, "asymmetry": 0.03, "isotope": "2H", "quadrupole_coupling_size_MHz": 0.2, "highest_NQR_line_MHz": 0.152}, "H2": {"Vzz_1e21_V_per_m2": 2.77, "asymmetry": 0.06, "isotope": "2H", "quadrupole_coupling_size_MHz": 0.192, "highest_NQR_line_MHz": 0.147}, "H3": {"Vzz_1e21_V_per_m2": 2.91, "asymmetry": 0.03, "isotope": "2H", "quadrupole_coupling_size_MHz": 0.201, "highest_NQR_line_MHz": 0.153}, "H4": {"Vzz_1e21_V_per_m2": 2.72, "asymmetry": 0.03, "isotope": "2H", "quadrupole_coupling_size_MHz": 0.188, "highest_NQR_line_MHz": 0.143}, "H5": {"Vzz_1e21_V_per_m2": 2.81, "asymmetry": 0.03, "isotope": "2H", "quadrupole_coupling_size_MHz": 0.194, "highest_NQR_line_MHz": 0.147}, "H6": {"Vzz_1e21_V_per_m2": 2.86, "asymmetry": 0.08, "isotope": "2H", "quadrupole_coupling_size_MHz": 0.198, "highest_NQR_line_MHz": 0.152}, "H7": {"Vzz_1e21_V_per_m2": 2.87, "asymmetry": 0.02, "isotope": "2H", "quadrupole_coupling_size_MHz": 0.198, "highest_NQR_line_MHz": 0.15}, "H8": {"Vzz_1e21_V_per_m2": 2.85, "asymmetry": 0.01, "isotope": "2H", "quadrupole_coupling_size_MHz": 0.197, "highest_NQR_line_MHz": 0.148}, "H9": {"Vzz_1e21_V_per_m2": 2.92, "asymmetry": 0.03, "isotope": "2H", "quadrupole_coupling_size_MHz": 0.202, "highest_NQR_line_MHz": 0.153}, "H10": {"Vzz_1e21_V_per_m2": 2.75, "asymmetry": 0.03, "isotope": "2H", "quadrupole_coupling_size_MHz": 0.19, "highest_NQR_line_MHz": 0.144}, "H11": {"Vzz_1e21_V_per_m2": 2.9, "asymmetry": 0.05, "isotope": "2H", "quadrupole_coupling_size_MHz": 0.2, "highest_NQR_line_MHz": 0.153}, "H12": {"Vzz_1e21_V_per_m2": 2.8, "asymmetry": 0.03, "isotope": "2H", "quadrupole_coupling_size_MHz": 0.193, "highest_NQR_line_MHz": 0.146}, "H13": {"Vzz_1e21_V_per_m2": 2.8, "asymmetry": 0.02, "isotope": "2H", "quadrupole_coupling_size_MHz": 0.194, "highest_NQR_line_MHz": 0.146}, "H14": {"Vzz_1e21_V_per_m2": 2.88, "asymmetry": 0.07, "isotope": "2H", "quadrupole_coupling_size_MHz": 0.199, "highest_NQR_line_MHz": 0.153}, "H15": {"Vzz_1e21_V_per_m2": 2.78, "asymmetry": 0.07, "isotope": "2H", "quadrupole_coupling_size_MHz": 0.192, "highest_NQR_line_MHz": 0.148}, "H16": {"Vzz_1e21_V_per_m2": 2.83, "asymmetry": 0.02, "isotope": "2H", "quadrupole_coupling_size_MHz": 0.195, "highest_NQR_line_MHz": 0.147}, "H17": {"Vzz_1e21_V_per_m2": 2.84, "asymmetry": 0.02, "isotope": "2H", "quadrupole_coupling_size_MHz": 0.196, "highest_NQR_line_MHz": 0.148}, "O": {"Vzz_1e21_V_per_m2": -13.4, "asymmetry": 0.13, "isotope": "17O", "quadrupole_coupling_size_MHz": 8.32, "highest_NQR_line_MHz": 2.49}, "N": {"Vzz_1e21_V_per_m2": -8.97, "asymmetry": 0.19, "Vzz_axis": "at 79° to its shortest bond (to C)", "isotope": "14N", "quadrupole_coupling_size_MHz": 4.43, "highest_NQR_line_MHz": 3.53}}}, "ground_state": {"method": "r²SCAN+rVV10", "program": "dft", "energy_above_hull_meV_per_atom": 217, "magnetic_order": "none"}, "notes_on_the_results": {"notes": ["By Löwdin's projections, N's p orbital along the axis of Vzz holds 1.59 electrons, and the two across it 1.17 each on average. These counts move charge from anions to cations, so they compare only between sites with like neighbours, and to about 0.03 electron. In our tests such counts followed large changes of a gradient, but not always those of about 10%.", "Where the asymmetry is near 1, Vzz's sign and axis say little."]}, "run_times": {"this_property": ["r²SCAN+rVV10 single point with electric field gradients (68 atoms, 80 k-points): 26 s on 16 vCPUs (AMD EPYC).", "r²SCAN+rVV10 single point (68 atoms, 80 k-points): 50 s on 16 vCPUs (AMD EPYC).", "Together these used 20 vCPU-minutes."]}}